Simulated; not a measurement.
{"formula": "Sr5V3O12Cl", "space_group": "P6_3/m", "property": "band gap under pressure", "method": {"name": "r²SCAN, from cells of slightly less and more volume with the shape and atoms relaxed, at 0 K", "program": "dft", "known_error": "In our tests of r²SCAN on nine mostly stiff crystals without moments, the gap's dE/d ln V was on average 1.0 eV from the measured one and its dE/dP 7 meV per GPa, though a soft crystal's error per GPa can be many times that."}, "notes": ["The remaining notes are on the crystal's structure and ground state.", "In our tests on thirteen oxides of pentavalent V, the gap in r²SCAN was from 13% narrower than the measured one to 30% wider, and more often wider."], "caution": "Some of these results are doubtful; see the notes after them.", "structure": {"cell": {"a": 10.236, "c": 7.278}, "sites": [["Sr", "4f", "1/3", "2/3", -0.0024], ["Sr", "6h", 0.2516, -0.0007, 0.25], ["V", "6h", 0.0337, 0.6267, 0.25], ["O", "6h", 0.1298, 0.5287, 0.25], ["O", "6h", 0.4884, 0.3301, 0.25], ["O", "12i", 0.0956, 0.7424, 0.0637], ["Cl", "2b", 0, 0, 0]], "relaxed_in": "r²SCAN", "starting_structure": "a measured one from the Crystallography Open Database"}, "values": {"gap_slope_with_pressure_meV_per_GPa": 10.0, "gap_slope_with_log_volume_eV": -0.58, "least_direct_gap_slope_with_log_volume_eV": -0.04, "hydrostatic_bulk_modulus_GPa": 57.4}, "ground_state": {"method": "r²SCAN", "program": "dft", "energy_above_hull_meV_per_atom": 0, "band_gap_eV": 4.37, "magnetic_order": "none"}, "notes_on_the_results": {"notes": ["With 2% less and more volume (steps of 0.02 in ln V), and the shape and atoms relaxed, the pressure changes by +1.28 and −1.02 GPa, which is a bulk modulus of 57.4 GPa. Each 1% of volume changes a by 0.49% and c by 0.01%.", "The r²SCAN gap changes by +12 meV when squeezed and by −11 meV when stretched, so dE/d ln V is −0.58 eV and dE/dP is 10.0 meV per GPa.", "The least direct gap changes by +4 meV when squeezed and by +2 meV when stretched, so its dE/d ln V is −0.04 eV and its dE/dP is 0.7 meV per GPa. The two sides differ, so that slope is rough.", "A slope of under 1 eV in the volume is within the method's error, so even its sign is unsure."]}, "run_times": {"this_property": ["r²SCAN relaxation in a fixed cell, 7 runs (42 atoms, 80 k-points): from 16 s (1 step) to 51 s (6 steps) on 16 vCPUs (AMD EPYC), summing to 4.1 min.", "r²SCAN single point with band energies, 3 runs (42 atoms, 36 k-points, bands at 23 k-points): 19 to 20 s each on 16 vCPUs (AMD EPYC), summing to 58 s.", "Together these used 81 vCPU-minutes."]}}